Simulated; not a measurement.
{"formula": "RbTl2Ga3F12", "space_group": "R-3m", "property": "effective masses", "method": {"name": "r²SCAN without spin–orbit coupling or phonons, as the bare bands' conductivity masses, averaged over each edge's carriers at 300 K", "program": "The DFT code and BoltzTraP2 26.3.1", "known_error": "We have no test on bands as narrow as its holes', whose masses depend strongly on the functional, and whose real carriers often hop as small polarons, while in our tests the electrons' masses of 12 semiconductors were 8% off HSE06's."}, "notes": ["A carrier's mass is the harmonic mean over directions.", "The distance to the next band is the least at one k-point, among the states within 0.1 eV of the edge.", "Spin–orbit coupling on its heavy atoms can change the masses markedly.", "Coordinates of k are in the reciprocal axes of the conventional cell.", "The remaining notes are on the crystal's structure and ground state.", "Without spin–orbit coupling, the gap in r²SCAN of a halide of Tl or Pb is typically about 10% too narrow.", "With spin–orbit coupling a gap in r²SCAN is usually too narrow, so it needn't be nearer the real one than the gap without."], "caution": "Some of these results are doubtful; see the notes after them.", "values": {"electron_mass_mₑ": 0.73, "electron_masses_by_direction_mₑ": {"in the ab plane": 0.96, "along c": 0.5}, "electron_density_of_states_mass_mₑ": 0.76, "effective_density_of_conduction_states_at_300_K_per_cm3": 1.7e+19, "conduction_bottom_at": "zone-boundary point k = (0, 0, 1.5)", "distance_to_the_next_conduction_band_eV": 0.85, "hole_mass_mₑ": 17, "hole_masses_by_direction_mₑ": {"in the ab plane": 13, "along c": 38}, "hole_density_of_states_mass_mₑ": 23, "effective_density_of_valence_states_at_300_K_per_cm3": 2.7e+21, "valence_top_at": "near k = (0.3, 0.31, 0.02)", "distance_to_the_next_valence_band_eV": 0.02}, "structure": {"cell": {"a": 7.349, "c": 18.001}, "sites": [["Rb", "3a", 0, 0, 0], ["Tl", "6c", 0, 0, 0.3718], ["Ga", "9d", 0.5, 0, 0.5], ["F", "18h", 0.1247, 0.8753, 0.1487], ["F", "18h", 0.1377, 0.8623, 0.7337]], "relaxed_in": "r²SCAN", "starting_structure": "a calculated one from the Alexandria database"}, "ground_state": {"method": "r²SCAN", "program": "dft", "energy_above_hull_meV_per_atom": 7, "magnetic_order": "none"}, "notes_on_the_results": {"notes": ["The valence band comes within 0.02 eV of its top at a point near k = (0.28, 0.39, 0.56) too.", "HSE06 puts the valence top near k = (0.25, 0.25, 0), so the holes' masses may differ from these."]}, "run_times": {"this_property": ["r²SCAN single point with band energies, 2 runs (18 atoms, 3×3×3 k-mesh): 5 s (bands at 1 k-point) and 7 s (bands at 32 k-points) on 4 vCPUs (AMD EPYC).", "r²SCAN single point with band energies, 4 runs (18 atoms, 3×3×3 k-mesh): from 17 s (bands at 184 k-points) to 21 s (bands at 320 k-points) on 16 vCPUs (Intel Xeon), summing to 78 s.", "BoltzTraP2, band interpolation and Boltzmann transport (18 atoms, 3 bands, 360 irreducible k-points): 3 s on 4 vCPUs (AMD EPYC).", "Together these used 22 vCPU-minutes."]}}